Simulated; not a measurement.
{"formula": "RbB5O6(OH)4·2H2O", "space_group": "Aea2", "property": "infrared spectrum", "method": {"name": "r²SCAN+rVV10, from the harmonic vibrations at Γ and the Born charges, with the response to a field in r²SCAN", "program": "dft", "known_error": "In our tests of r²SCAN on 200 measured infrared and Raman lines of 41 crystals, half of the frequencies were within 1.6% and nine in ten within 7%, soft ones worst, but no intensity was compared with a measurement."}, "notes": ["By symmetry, the optical modes are 38A2, seen in Raman spectra alone; and 37A1 + 39B1 + 39B2, seen in both Raman and infrared spectra.", "Only a few kinds of bond are examined in naming a mode's motion, so it may also stretch others.", "The lines are at their harmonic, transverse frequencies. Stability away from Γ wasn't calculated. Intensities are areas, averaged over directions and for a mole of the formula as it's written. A relative one has the largest as 100, and is null where symmetry forbids the line. Brackets give the direction of the field that is absorbed. Only the main shares of the kinetic energy are given.", "Harmonic stretches of bonds to H lie several per cent above the real ones.", "The remaining notes are on the crystal's structure and ground state.", "The gap in r²SCAN+rVV10 is typically 20 to 30% too narrow, by our tests."], "values": {"infrared_active_lines": 115, "strongest_line_cm-1": 3042, "its_intensity_km_per_mol": 4636, "total_intensity_km_per_mol": 26065, "highest_polar_longitudinal_frequency_cm-1": 3551, "lines": [{"frequency_cm-1": 31, "symmetry": "B1 (∥ a)", "relative_intensity": 0, "raman_active": true, "kinetic_energy": "Rb 63%, O 29%"}, {"frequency_cm-1": 44, "symmetry": "B2 (∥ b)", "relative_intensity": 0, "raman_active": true, "kinetic_energy": "Rb 51%, O 38%"}, {"frequency_cm-1": 46, "symmetry": "A2", "relative_intensity": null, "raman_active": true, "kinetic_energy": "O 52%, Rb 35%"}, {"frequency_cm-1": 50, "symmetry": "B1 (∥ a)", "relative_intensity": 0, "raman_active": true, "kinetic_energy": "O 59%, Rb 20%, B 19%", "motion": "shifts H₄B₅O₁₀ groups"}, {"frequency_cm-1": 60, "symmetry": "B2 (∥ b)", "relative_intensity": 0, "raman_active": true, "kinetic_energy": "O 53%, Rb 33%"}, {"frequency_cm-1": 61, "symmetry": "A1 (∥ c)", "relative_intensity": 0, "raman_active": true, "kinetic_energy": "O 73%"}, {"frequency_cm-1": 67, "symmetry": "A2", "relative_intensity": null, "raman_active": true, "kinetic_energy": "O 57%, Rb 28%"}, {"frequency_cm-1": 75, "symmetry": "B2 (∥ b)", "relative_intensity": 0, "raman_active": true, "kinetic_energy": "O 64%, Rb 22%"}, {"frequency_cm-1": 86, "symmetry": "B1 (∥ a)", "relative_intensity": 0, "raman_active": true, "kinetic_energy": "O 82%", "motion": "turns H₄B₅O₁₀ groups"}, {"frequency_cm-1": 88, "symmetry": "A1 (∥ c)", "relative_intensity": 0, "raman_active": true, "kinetic_energy": "O 49%, Rb 42%"}, {"frequency_cm-1": 90, "symmetry": "B2 (∥ b)", "relative_intensity": 0, "raman_active": true, "kinetic_energy": "O 81%", "motion": "turns H₄B₅O₁₀ groups"}, {"frequency_cm-1": 91, "symmetry": "A2", "relative_intensity": null, "raman_active": true, "kinetic_energy": "O 71%"}, {"frequency_cm-1": 94, "symmetry": "B1 (∥ a)", "relative_intensity": 0, "raman_active": true, "kinetic_energy": "O 74%, Rb 16%"}, {"frequency_cm-1": 101, "symmetry": "A1 (∥ c)", "relative_intensity": 0, "raman_active": true, "kinetic_energy": "O 71%, Rb 16%"}, {"frequency_cm-1": 106, "symmetry": "A2", "relative_intensity": null, "raman_active": true, "kinetic_energy": "O 80%", "motion": "bends H₄B₅O₁₀ groups"}, {"frequency_cm-1": 110, "symmetry": "B2 (∥ b)", "relative_intensity": 0, "raman_active": true, "kinetic_energy": "O 73%, Rb 16%"}, {"frequency_cm-1": 112, "symmetry": "B1 (∥ a)", "relative_intensity": 0, "raman_active": true, "kinetic_energy": "O 76%"}, {"frequency_cm-1": 122, "symmetry": "A2", "relative_intensity": null, "raman_active": true, "kinetic_energy": "O 80%", "motion": "bends H₄B₅O₁₀ groups"}, {"frequency_cm-1": 122, "symmetry": "A1 (∥ c)", "relative_intensity": 0, "raman_active": true, "kinetic_energy": "O 88%", "motion": "bends H₄B₅O₁₀ groups"}, {"frequency_cm-1": 131, "symmetry": "B1 (∥ a)", "relative_intensity": 0, "raman_active": true, "kinetic_energy": "Rb 53%, O 40%"}, {"frequency_cm-1": 133, "symmetry": "A2", "relative_intensity": null, "raman_active": true, "kinetic_energy": "O 89%", "motion": "bends H₄B₅O₁₀ groups"}, {"frequency_cm-1": 136, "symmetry": "B1 (∥ a)", "relative_intensity": 0, "raman_active": true, "kinetic_energy": "O 88%", "motion": "bends H₄B₅O₁₀ groups"}, {"frequency_cm-1": 138, "symmetry": "B2 (∥ b)", "relative_intensity": 0, "raman_active": true, "kinetic_energy": "Rb 45%, O 44%"}, {"frequency_cm-1": 139, "symmetry": "B1 (∥ a)", "relative_intensity": 0, "raman_active": true, "kinetic_energy": "O 92%", "motion": "bends H₄B₅O₁₀ groups"}, {"frequency_cm-1": 143, "symmetry": "B2 (∥ b)", "relative_intensity": 0, "raman_active": true, "kinetic_energy": "O 93%", "motion": "bends H₄B₅O₁₀ groups"}, {"frequency_cm-1": 145, "symmetry": "A1 (∥ c)", "relative_intensity": 0, "raman_active": true, "kinetic_energy": "O 93%", "motion": "bends H₄B₅O₁₀ groups"}, {"frequency_cm-1": 155, "symmetry": "A1 (∥ c)", "relative_intensity": 0, "raman_active": true, "kinetic_energy": "O 87%", "motion": "shifts H₂O groups"}, {"frequency_cm-1": 157, "symmetry": "B2 (∥ b)", "relative_intensity": 0, "raman_active": true, "kinetic_energy": "O 86%", "motion": "shifts H₂O groups"}, {"frequency_cm-1": 162, "symmetry": "B2 (∥ b)", "relative_intensity": 0, "raman_active": true, "kinetic_energy": "O 95%", "motion": "bends H₄B₅O₁₀ groups"}, {"frequency_cm-1": 167, "symmetry": "B1 (∥ a)", "relative_intensity": 0, "raman_active": true, "kinetic_energy": "O 88%", "motion": "shifts H₂O groups"}, {"frequency_cm-1": 173, "symmetry": "A1 (∥ c)", "relative_intensity": 0, "raman_active": true, "kinetic_energy": "O 88%", "motion": "shifts H₂O groups"}, {"frequency_cm-1": 174, "symmetry": "A2", "relative_intensity": null, "raman_active": true, "kinetic_energy": "O 87%", "motion": "shifts H₂O groups"}, {"frequency_cm-1": 180, "symmetry": "B2 (∥ b)", "relative_intensity": 1, "raman_active": true, "kinetic_energy": "O 88%", "motion": "shifts H₂O groups"}, {"frequency_cm-1": 181, "symmetry": "A2", "relative_intensity": null, "raman_active": true, "kinetic_energy": "O 89%", "motion": "shifts H₂O groups"}, {"frequency_cm-1": 191, "symmetry": "B1 (∥ a)", "relative_intensity": 0, "raman_active": true, "kinetic_energy": "O 90%"}, {"frequency_cm-1": 216, "symmetry": "A1 (∥ c)", "relative_intensity": 0, "raman_active": true, "kinetic_energy": "O 86%"}, {"frequency_cm-1": 226, "symmetry": "A2", "relative_intensity": null, "raman_active": true, "kinetic_energy": "O 90%", "motion": "shifts H₂O groups"}, {"frequency_cm-1": 243, "symmetry": "B2 (∥ b)", "relative_intensity": 0, "raman_active": true, "kinetic_energy": "O 88%", "motion": "shifts H₂O groups"}, {"frequency_cm-1": 248, "symmetry": "B1 (∥ a)", "relative_intensity": 0, "raman_active": true, "kinetic_energy": "O 87%", "motion": "shifts H₂O groups"}, {"frequency_cm-1": 287, "symmetry": "A2", "relative_intensity": null, "raman_active": true, "kinetic_energy": "O 80%, B 17%", "motion": "bends H₄B₅O₁₀ groups"}, {"frequency_cm-1": 316, "symmetry": "A1 (∥ c)", "relative_intensity": 0, "raman_active": true, "kinetic_energy": "O 83%", "motion": "bends H₄B₅O₁₀ groups"}, {"frequency_cm-1": 355, "symmetry": "A2", "relative_intensity": null, "raman_active": true, "kinetic_energy": "O 90%", "motion": "bends H₄B₅O₁₀ groups"}, {"frequency_cm-1": 356, "symmetry": "A1 (∥ c)", "relative_intensity": 0, "raman_active": true, "kinetic_energy": "O 90%", "motion": "bends H₄B₅O₁₀ groups"}, {"frequency_cm-1": 360, "symmetry": "B2 (∥ b)", "relative_intensity": 0, "raman_active": true, "kinetic_energy": "O 86%", "motion": "bends H₄B₅O₁₀ groups"}, {"frequency_cm-1": 369, "symmetry": "A2", "relative_intensity": null, "raman_active": true, "kinetic_energy": "O 87%", "motion": "bends H₄B₅O₁₀ groups"}, {"frequency_cm-1": 369, "symmetry": "B1 (∥ a)", "relative_intensity": 0, "raman_active": true, "kinetic_energy": "O 87%", "motion": "bends H₄B₅O₁₀ groups"}, {"frequency_cm-1": 371, "symmetry": "A1 (∥ c)", "relative_intensity": 0, "raman_active": true, "kinetic_energy": "O 87%", "motion": "bends H₄B₅O₁₀ groups"}, {"frequency_cm-1": 376, "symmetry": "B1 (∥ a)", "relative_intensity": 0, "raman_active": true, "kinetic_energy": "O 87%", "motion": "bends H₄B₅O₁₀ groups"}, {"frequency_cm-1": 382, "symmetry": "A1 (∥ c)", "relative_intensity": 0, "raman_active": true, "kinetic_energy": "O 88%", "motion": "bends H₄B₅O₁₀ groups"}, {"frequency_cm-1": 391, "symmetry": "B2 (∥ b)", "relative_intensity": 0, "raman_active": true, "kinetic_energy": "O 88%", "motion": "bends H₄B₅O₁₀ groups"}, {"frequency_cm-1": 398, "symmetry": "A2", "relative_intensity": null, "raman_active": true, "kinetic_energy": "O 88%", "motion": "bends H₄B₅O₁₀ groups"}, {"frequency_cm-1": 460, "symmetry": "A1 (∥ c)", "relative_intensity": 0, "raman_active": true, "kinetic_energy": "O 80%, B 17%", "motion": "bends H₄B₅O₁₀ groups"}, {"frequency_cm-1": 460, "symmetry": "B2 (∥ b)", "relative_intensity": 1, "raman_active": true, "kinetic_energy": "O 81%, B 17%", "motion": "bends H₄B₅O₁₀ groups"}, {"frequency_cm-1": 460, "symmetry": "B1 (∥ a)", "relative_intensity": 0, "raman_active": true, "kinetic_energy": "O 80%, B 18%", "motion": "bends H₄B₅O₁₀ groups"}, {"frequency_cm-1": 463, "symmetry": "A2", "relative_intensity": null, "raman_active": true, "kinetic_energy": "O 80%, B 18%", "motion": "bends H₄B₅O₁₀ groups"}, {"frequency_cm-1": 517, "symmetry": "B1 (∥ a)", "relative_intensity": 0, "raman_active": true, "kinetic_energy": "O 78%, B 18%", "motion": "bends H₄B₅O₁₀ groups"}, {"frequency_cm-1": 519, "symmetry": "B2 (∥ b)", "relative_intensity": 0, "raman_active": true, "kinetic_energy": "O 78%, B 19%", "motion": "bends H₄B₅O₁₀ groups"}, {"frequency_cm-1": 565, "symmetry": "A2", "relative_intensity": null, "raman_active": true, "kinetic_energy": "O 75%, B 21%", "motion": "bends H₄B₅O₁₀ groups"}, {"frequency_cm-1": 567, "symmetry": "A1 (∥ c)", "relative_intensity": 0, "raman_active": true, "kinetic_energy": "O 75%, B 21%", "motion": "bends H₄B₅O₁₀ groups"}, {"frequency_cm-1": 579, "symmetry": "B2 (∥ b)", "relative_intensity": 1, "raman_active": true, "kinetic_energy": "H 51%, O 32%, B 17%"}, {"frequency_cm-1": 580, "symmetry": "B1 (∥ a)", "relative_intensity": 0, "raman_active": true, "kinetic_energy": "H 50%, O 33%, B 18%"}, {"frequency_cm-1": 584, "symmetry": "A2", "relative_intensity": null, "raman_active": true, "kinetic_energy": "O 48%, B 29%, H 23%", "motion": "bends H₄B₅O₁₀ groups"}, {"frequency_cm-1": 590, "symmetry": "A1 (∥ c)", "relative_intensity": 0, "raman_active": true, "kinetic_energy": "O 52%, B 31%, H 17%", "motion": "bends H₄B₅O₁₀ groups"}, {"frequency_cm-1": 608, "symmetry": "B1 (∥ a)", "relative_intensity": 0, "raman_active": true, "kinetic_energy": "H 57%, O 26%, B 17%"}, {"frequency_cm-1": 609, "symmetry": "B2 (∥ b)", "relative_intensity": 2, "raman_active": true, "kinetic_energy": "H 57%, O 27%, B 16%", "motion": "turns H₂O groups"}, {"frequency_cm-1": 628, "symmetry": "A2", "relative_intensity": null, "raman_active": true, "kinetic_energy": "B 47%, H 41%", "motion": "bends H₄B₅O₁₀ groups"}, {"frequency_cm-1": 632, "symmetry": "A1 (∥ c)", "relative_intensity": 3, "raman_active": true, "kinetic_energy": "H 74%, B 18%", "motion": "turns H₂O groups"}, {"frequency_cm-1": 636, "symmetry": "B1 (∥ a)", "relative_intensity": 0, "raman_active": true, "kinetic_energy": "B 82%", "motion": "bends H₄B₅O₁₀ groups"}, {"frequency_cm-1": 650, "symmetry": "A2", "relative_intensity": null, "raman_active": true, "kinetic_energy": "H 44%, B 40%, O 16%", "motion": "bends H₄B₅O₁₀ groups"}, {"frequency_cm-1": 655, "symmetry": "A1 (∥ c)", "relative_intensity": 0, "raman_active": true, "kinetic_energy": "B 59%, H 27%", "motion": "bends H₄B₅O₁₀ groups"}, {"frequency_cm-1": 658, "symmetry": "B2 (∥ b)", "relative_intensity": 0, "raman_active": true, "kinetic_energy": "B 80%, O 15%", "motion": "bends H₄B₅O₁₀ groups"}, {"frequency_cm-1": 675, "symmetry": "B2 (∥ b)", "relative_intensity": 4, "raman_active": true, "kinetic_energy": "B 68%, O 25%", "motion": "bends H₄B₅O₁₀ groups"}, {"frequency_cm-1": 677, "symmetry": "A1 (∥ c)", "relative_intensity": 0, "raman_active": true, "kinetic_energy": "B 59%, O 23%, H 17%", "motion": "bends H₄B₅O₁₀ groups"}, {"frequency_cm-1": 689, "symmetry": "B1 (∥ a)", "relative_intensity": 2, "raman_active": true, "kinetic_energy": "B 58%, O 25%, H 18%", "motion": "bends H₄B₅O₁₀ groups"}, {"frequency_cm-1": 690, "symmetry": "A2", "relative_intensity": null, "raman_active": true, "kinetic_energy": "B 57%, O 22%, H 21%", "motion": "bends H₄B₅O₁₀ groups"}, {"frequency_cm-1": 715, "symmetry": "A2", "relative_intensity": null, "raman_active": true, "kinetic_energy": "H 82%", "motion": "turns H₂O groups"}, {"frequency_cm-1": 717, "symmetry": "A1 (∥ c)", "relative_intensity": 5, "raman_active": true, "kinetic_energy": "H 68%, B 18%", "motion": "turns H₂O groups"}, {"frequency_cm-1": 719, "symmetry": "B1 (∥ a)", "relative_intensity": 2, "raman_active": true, "kinetic_energy": "H 80%", "motion": "turns H₂O groups"}, {"frequency_cm-1": 727, "symmetry": "B2 (∥ b)", "relative_intensity": 0, "raman_active": true, "kinetic_energy": "H 86%", "motion": "turns H₂O groups"}, {"frequency_cm-1": 741, "symmetry": "B1 (∥ a)", "relative_intensity": 0, "raman_active": true, "kinetic_energy": "H 48%, O 45%", "motion": "bends H₄B₅O₁₀ groups"}, {"frequency_cm-1": 742, "symmetry": "B2 (∥ b)", "relative_intensity": 1, "raman_active": true, "kinetic_energy": "O 85%", "motion": "bends H₄B₅O₁₀ groups"}, {"frequency_cm-1": 746, "symmetry": "B1 (∥ a)", "relative_intensity": 0, "raman_active": true, "kinetic_energy": "H 50%, O 46%"}, {"frequency_cm-1": 752, "symmetry": "A1 (∥ c)", "relative_intensity": 0, "raman_active": true, "kinetic_energy": "H 89%", "motion": "turns H₂O groups"}, {"frequency_cm-1": 752, "symmetry": "B2 (∥ b)", "relative_intensity": 0, "raman_active": true, "kinetic_energy": "H 77%", "motion": "turns H₂O groups"}, {"frequency_cm-1": 754, "symmetry": "A2", "relative_intensity": null, "raman_active": true, "kinetic_energy": "H 86%", "motion": "turns H₂O groups"}, {"frequency_cm-1": 765, "symmetry": "A2", "relative_intensity": null, "raman_active": true, "kinetic_energy": "O 91%", "motion": "stretches B–O"}, {"frequency_cm-1": 768, "symmetry": "A1 (∥ c)", "relative_intensity": 0, "raman_active": true, "kinetic_energy": "O 91%", "motion": "stretches B–O"}, {"frequency_cm-1": 785, "symmetry": "B1 (∥ a)", "relative_intensity": 5, "raman_active": true, "kinetic_energy": "O 69%, B 20%", "motion": "stretches B–O"}, {"frequency_cm-1": 794, "symmetry": "B2 (∥ b)", "relative_intensity": 2, "raman_active": true, "kinetic_energy": "O 72%, B 20%", "motion": "stretches B–O"}, {"frequency_cm-1": 800, "symmetry": "A1 (∥ c)", "relative_intensity": 1, "raman_active": true, "kinetic_energy": "H 84%, O 15%", "motion": "bends H₄B₅O₁₀ groups"}, {"frequency_cm-1": 803, "symmetry": "B2 (∥ b)", "relative_intensity": 6, "raman_active": true, "kinetic_energy": "H 87%", "motion": "bends H₄B₅O₁₀ groups"}, {"frequency_cm-1": 809, "symmetry": "B1 (∥ a)", "relative_intensity": 0, "raman_active": true, "kinetic_energy": "H 71%, O 18%", "motion": "bends H₄B₅O₁₀ groups"}, {"frequency_cm-1": 811, "symmetry": "A2", "relative_intensity": null, "raman_active": true, "kinetic_energy": "H 80%, O 16%", "motion": "bends H₄B₅O₁₀ groups"}, {"frequency_cm-1": 929, "symmetry": "A2", "relative_intensity": null, "raman_active": true, "kinetic_energy": "O 60%, B 30%", "motion": "stretches B–O"}, {"frequency_cm-1": 929, "symmetry": "A1 (∥ c)", "relative_intensity": 10, "raman_active": true, "kinetic_energy": "O 64%, B 27%", "motion": "stretches B–O"}, {"frequency_cm-1": 935, "symmetry": "B2 (∥ b)", "relative_intensity": 12, "raman_active": true, "kinetic_energy": "B 53%, O 44%", "motion": "stretches B–O"}, {"frequency_cm-1": 935, "symmetry": "B1 (∥ a)", "relative_intensity": 0, "raman_active": true, "kinetic_energy": "B 53%, O 44%", "motion": "stretches B–O"}, {"frequency_cm-1": 936, "symmetry": "A1 (∥ c)", "relative_intensity": 3, "raman_active": true, "kinetic_energy": "O 58%, B 37%", "motion": "stretches B–O"}, {"frequency_cm-1": 939, "symmetry": "A2", "relative_intensity": null, "raman_active": true, "kinetic_energy": "O 64%, B 31%", "motion": "stretches B–O"}, {"frequency_cm-1": 1025, "symmetry": "B1 (∥ a)", "relative_intensity": 8, "raman_active": true, "kinetic_energy": "O 38%, H 32%, B 30%", "motion": "stretches B–O"}, {"frequency_cm-1": 1036, "symmetry": "A1 (∥ c)", "relative_intensity": 2, "raman_active": true, "kinetic_energy": "O 74%, B 17%", "motion": "stretches B–O"}, {"frequency_cm-1": 1036, "symmetry": "B2 (∥ b)", "relative_intensity": 2, "raman_active": true, "kinetic_energy": "O 78%, B 18%", "motion": "stretches B–O"}, {"frequency_cm-1": 1038, "symmetry": "A2", "relative_intensity": null, "raman_active": true, "kinetic_energy": "O 77%, B 19%", "motion": "stretches B–O"}, {"frequency_cm-1": 1041, "symmetry": "B1 (∥ a)", "relative_intensity": 9, "raman_active": true, "kinetic_energy": "O 62%, B 33%", "motion": "stretches B–O antisymmetrically"}, {"frequency_cm-1": 1044, "symmetry": "B2 (∥ b)", "relative_intensity": 7, "raman_active": true, "kinetic_energy": "H 69%, B 21%", "motion": "bends H₄B₅O₁₀ groups"}, {"frequency_cm-1": 1052, "symmetry": "A2", "relative_intensity": null, "raman_active": true, "kinetic_energy": "H 87%", "motion": "bends H₄B₅O₁₀ groups"}, {"frequency_cm-1": 1063, "symmetry": "A1 (∥ c)", "relative_intensity": 0, "raman_active": true, "kinetic_energy": "H 85%", "motion": "bends H₄B₅O₁₀ groups"}, {"frequency_cm-1": 1065, "symmetry": "B2 (∥ b)", "relative_intensity": 0, "raman_active": true, "kinetic_energy": "H 42%, B 39%, O 19%"}, {"frequency_cm-1": 1076, "symmetry": "B1 (∥ a)", "relative_intensity": 4, "raman_active": true, "kinetic_energy": "H 71%", "motion": "bends H₄B₅O₁₀ groups"}, {"frequency_cm-1": 1134, "symmetry": "B1 (∥ a)", "relative_intensity": 9, "raman_active": true, "kinetic_energy": "H 60%, O 27%", "motion": "bends H₄B₅O₁₀ groups"}, {"frequency_cm-1": 1136, "symmetry": "A1 (∥ c)", "relative_intensity": 17, "raman_active": true, "kinetic_energy": "H 68%, O 26%", "motion": "bends H₄B₅O₁₀ groups"}, {"frequency_cm-1": 1143, "symmetry": "A2", "relative_intensity": null, "raman_active": true, "kinetic_energy": "H 68%, O 26%", "motion": "bends H₄B₅O₁₀ groups"}, {"frequency_cm-1": 1143, "symmetry": "B2 (∥ b)", "relative_intensity": 11, "raman_active": true, "kinetic_energy": "H 56%, O 28%, B 16%", "motion": "bends H₄B₅O₁₀ groups"}, {"frequency_cm-1": 1290, "symmetry": "A1 (∥ c)", "relative_intensity": 10, "raman_active": true, "kinetic_energy": "H 36%, B 34%, O 31%", "motion": "stretches B–O antisymmetrically"}, {"frequency_cm-1": 1292, "symmetry": "B2 (∥ b)", "relative_intensity": 8, "raman_active": true, "kinetic_energy": "B 35%, H 34%, O 31%", "motion": "stretches B–O antisymmetrically"}, {"frequency_cm-1": 1294, "symmetry": "B1 (∥ a)", "relative_intensity": 8, "raman_active": true, "kinetic_energy": "H 39%, B 32%, O 28%", "motion": "stretches B–O antisymmetrically"}, {"frequency_cm-1": 1300, "symmetry": "A2", "relative_intensity": null, "raman_active": true, "kinetic_energy": "H 37%, B 33%, O 29%", "motion": "stretches B–O antisymmetrically"}, {"frequency_cm-1": 1378, "symmetry": "A1 (∥ c)", "relative_intensity": 29, "raman_active": true, "kinetic_energy": "B 55%, O 25%, H 20%", "motion": "stretches B–O antisymmetrically"}, {"frequency_cm-1": 1378, "symmetry": "B2 (∥ b)", "relative_intensity": 15, "raman_active": true, "kinetic_energy": "B 69%, O 27%", "motion": "stretches B–O antisymmetrically"}, {"frequency_cm-1": 1382, "symmetry": "B1 (∥ a)", "relative_intensity": 23, "raman_active": true, "kinetic_energy": "B 69%, O 21%", "motion": "stretches B–O"}, {"frequency_cm-1": 1389, "symmetry": "A2", "relative_intensity": null, "raman_active": true, "kinetic_energy": "B 72%, O 26%", "motion": "stretches B–O antisymmetrically"}, {"frequency_cm-1": 1390, "symmetry": "B1 (∥ a)", "relative_intensity": 3, "raman_active": true, "kinetic_energy": "B 48%, H 29%, O 23%", "motion": "stretches B–O antisymmetrically"}, {"frequency_cm-1": 1390, "symmetry": "B2 (∥ b)", "relative_intensity": 9, "raman_active": true, "kinetic_energy": "H 43%, B 43%"}, {"frequency_cm-1": 1392, "symmetry": "A1 (∥ c)", "relative_intensity": 0, "raman_active": true, "kinetic_energy": "B 58%, H 28%", "motion": "stretches B–O"}, {"frequency_cm-1": 1403, "symmetry": "A2", "relative_intensity": null, "raman_active": true, "kinetic_energy": "H 52%, B 36%"}, {"frequency_cm-1": 1434, "symmetry": "B1 (∥ a)", "relative_intensity": 34, "raman_active": true, "kinetic_energy": "B 59%, H 27%", "motion": "stretches B–O"}, {"frequency_cm-1": 1436, "symmetry": "A1 (∥ c)", "relative_intensity": 0, "raman_active": true, "kinetic_energy": "B 61%, O 21%, H 18%", "motion": "stretches B–O"}, {"frequency_cm-1": 1438, "symmetry": "B2 (∥ b)", "relative_intensity": 0, "raman_active": true, "kinetic_energy": "B 59%, H 21%, O 20%", "motion": "stretches B–O"}, {"frequency_cm-1": 1459, "symmetry": "A2", "relative_intensity": null, "raman_active": true, "kinetic_energy": "B 63%, O 20%, H 17%", "motion": "stretches B–O"}, {"frequency_cm-1": 1469, "symmetry": "B1 (∥ a)", "relative_intensity": 8, "raman_active": true, "kinetic_energy": "B 72%, O 22%", "motion": "stretches B–O antisymmetrically"}, {"frequency_cm-1": 1470, "symmetry": "B2 (∥ b)", "relative_intensity": 0, "raman_active": true, "kinetic_energy": "B 72%, O 20%", "motion": "stretches B–O antisymmetrically"}, {"frequency_cm-1": 1501, "symmetry": "A1 (∥ c)", "relative_intensity": 0, "raman_active": true, "kinetic_energy": "B 65%, O 26%", "motion": "stretches B–O antisymmetrically"}, {"frequency_cm-1": 1545, "symmetry": "A2", "relative_intensity": null, "raman_active": true, "kinetic_energy": "B 66%, O 27%", "motion": "stretches B–O antisymmetrically"}, {"frequency_cm-1": 1652, "symmetry": "B2 (∥ b)", "relative_intensity": 0, "raman_active": true, "kinetic_energy": "H 93%", "motion": "bends H₂O groups"}, {"frequency_cm-1": 1655, "symmetry": "B1 (∥ a)", "relative_intensity": 2, "raman_active": true, "kinetic_energy": "H 93%", "motion": "bends H₂O groups"}, {"frequency_cm-1": 1662, "symmetry": "A1 (∥ c)", "relative_intensity": 0, "raman_active": true, "kinetic_energy": "H 91%", "motion": "bends H₂O groups"}, {"frequency_cm-1": 1663, "symmetry": "A2", "relative_intensity": null, "raman_active": true, "kinetic_energy": "H 88%", "motion": "bends H₂O groups"}, {"frequency_cm-1": 3042, "symmetry": "B1 (∥ a)", "relative_intensity": 100, "raman_active": true, "kinetic_energy": "H 93%", "motion": "stretches O–H"}, {"frequency_cm-1": 3048, "symmetry": "A1 (∥ c)", "relative_intensity": 0, "raman_active": true, "kinetic_energy": "H 93%", "motion": "stretches O–H"}, {"frequency_cm-1": 3082, "symmetry": "B2 (∥ b)", "relative_intensity": 0, "raman_active": true, "kinetic_energy": "H 93%", "motion": "stretches O–H"}, {"frequency_cm-1": 3088, "symmetry": "A2", "relative_intensity": null, "raman_active": true, "kinetic_energy": "H 93%", "motion": "stretches O–H"}, {"frequency_cm-1": 3408, "symmetry": "B2 (∥ b)", "relative_intensity": 41, "raman_active": true, "kinetic_energy": "H 94%", "motion": "stretches O–H"}, {"frequency_cm-1": 3409, "symmetry": "A1 (∥ c)", "relative_intensity": 11, "raman_active": true, "kinetic_energy": "H 94%", "motion": "stretches O–H"}, {"frequency_cm-1": 3416, "symmetry": "B1 (∥ a)", "relative_intensity": 0, "raman_active": true, "kinetic_energy": "H 94%", "motion": "stretches O–H"}, {"frequency_cm-1": 3417, "symmetry": "A2", "relative_intensity": null, "raman_active": true, "kinetic_energy": "H 94%", "motion": "stretches O–H"}, {"frequency_cm-1": 3440, "symmetry": "A1 (∥ c)", "relative_intensity": 35, "raman_active": true, "kinetic_energy": "H 95%", "motion": "stretches O–H"}, {"frequency_cm-1": 3440, "symmetry": "B1 (∥ a)", "relative_intensity": 7, "raman_active": true, "kinetic_energy": "H 95%", "motion": "stretches O–H"}, {"frequency_cm-1": 3441, "symmetry": "B2 (∥ b)", "relative_intensity": 17, "raman_active": true, "kinetic_energy": "H 95%", "motion": "stretches O–H"}, {"frequency_cm-1": 3449, "symmetry": "A2", "relative_intensity": null, "raman_active": true, "kinetic_energy": "H 95%", "motion": "stretches O–H"}, {"frequency_cm-1": 3513, "symmetry": "B1 (∥ a)", "relative_intensity": 0, "raman_active": true, "kinetic_energy": "H 93%", "motion": "stretches O–H"}, {"frequency_cm-1": 3513, "symmetry": "B2 (∥ b)", "relative_intensity": 48, "raman_active": true, "kinetic_energy": "H 93%", "motion": "stretches O–H"}, {"frequency_cm-1": 3515, "symmetry": "A1 (∥ c)", "relative_intensity": 9, "raman_active": true, "kinetic_energy": "H 93%", "motion": "stretches O–H"}, {"frequency_cm-1": 3517, "symmetry": "A2", "relative_intensity": null, "raman_active": true, "kinetic_energy": "H 93%", "motion": "stretches O–H"}]}, "structure": {"cell": {"a": 11.217, "b": 10.896, "c": 9.091}, "sites": [["Rb", "4a", 0, 0, -0.0015], ["H", "8b", -0.0052, 0.2405, 0.2633], ["H", "8b", 0.016, 0.1454, 0.6573], ["H", "8b", 0.1689, 0.3282, 0.2289], ["H", "8b", 0.2566, 0.1843, 0.1458], ["B", "4a", 0, 0, 0.4051], ["B", "8b", 0.1866, 0.4048, 0.8112], ["B", "8b", 0.2014, 0.0543, 0.5013], ["O", "8b", 0.0233, 0.3241, 0.2464], ["O", "8b", 0.0657, 0.4134, 0.8104], ["O", "8b", 0.0813, 0.0707, 0.5002], ["O", "8b", 0.223, 0.1139, 0.0933], ["O", "8b", 0.2425, 0.3262, 0.7174], ["O", "8b", 0.2445, 0.4727, 0.4062]], "relaxed_in": "r²SCAN+rVV10", "starting_structure": "a measured one from the Crystallography Open Database"}, "ground_state": {"method": "r²SCAN+rVV10", "program": "dft", "energy_above_hull_meV_per_atom": 6, "magnetic_order": "none"}, "notes_on_the_results": {"notes": ["The Born charges, as means over directions and each element's atoms, are 1.22 for Rb, 0.62 for H, 2.07 for B and −1.38 for O. A line's dipole needn't follow from the mean Born charges, since their principal values run from 0.24 to 1.49 for H, from 0.76 to 2.90 for B and from −2.40 to −0.53 for O."]}, "run_times": {"this_property": ["r²SCAN+rVV10 finite-difference Γ-point phonons with their ground state (52 atoms, 18 k-points): 7.3 min on 16 vCPUs (Intel Xeon).", "r²SCAN DFPT permittivity and Born charges with their ground state (52 atoms, 18 k-points, further k-points of its own for the field's response): 34 s on 16 vCPUs (Intel Xeon).", "Together these used 2.1 vCPU-hours."]}}